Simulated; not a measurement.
{"formula": "LaCu4Si3", "space_group": "P4/mmm", "property": "plasma frequency and Fermi velocity", "method": {"name": "r²SCAN", "program": "The DFT code and BoltzTraP2 26.3.1", "known_error": "In our tests on 28 metals, its plasma frequencies missed the measured ones by 13% in the median and were mostly too high, most of all in the magnets Fe and FeSn, at 1.7 and 2.6 times the measured."}, "notes": ["BoltzTraP2 interpolated the bands from 160 irreducible k-points. The sums over the Fermi surface are at 300 K, without spin–orbit coupling. The plasma frequency is Drude's, unscreened. All electrons are taken to have one mean free path λ, which isn't calculated. Correlations that make electrons heavier are left out."], "structure": {"cell": {"a": 4.091, "c": 7.546}, "sites": [["La", "1a", 0, 0, 0], ["Cu", "4i", 0, 0.5, 0.3293], ["Si", "1b", 0, 0, 0.5], ["Si", "2h", 0.5, 0.5, 0.1595]], "relaxed_in": "r²SCAN", "starting_structure": "a calculated one from the Alexandria database"}, "values": {"plasma_frequency_eV": 5.54, "rms_fermi_velocity_1e5_m_per_s": 7.39, "resistivity_times_mean_free_path_1e-16_ohm_m2": 12.3, "lowest_plasma_frequency_eV": 4.94, "highest_plasma_frequency_eV": 5.82, "resistivity_times_mean_free_path_along_best_axis_1e-16_ohm_m2": 11.5, "resistivity_times_mean_free_path_along_worst_axis_1e-16_ohm_m2": 14.5}, "ground_state": {"method": "r²SCAN", "program": "dft", "energy_above_hull_meV_per_atom": 69, "magnetic_order": "none"}, "notes_on_the_results": {"notes": ["The plasma frequency is 5.82 eV in the ab plane and 4.94 along c, with a root mean square of 5.54. On their own k-mesh, these sums have 0.34 states per eV and atom at the Fermi level.", "The resistivity times λ is 11.5 × 10⁻¹⁶ Ω m² in the ab plane and 14.5 along c, with a harmonic mean of 12.3."]}, "run_times": {"this_property": ["r²SCAN single point with band energies, 2 runs (8 atoms, 384 k-points): 12 s (bands at 72 k-points) and 13 s (bands at 160 k-points) on 4 vCPUs (AMD EPYC).", "r²SCAN single point with band energies (8 atoms, 384 k-points, bands at 320 k-points): 9 s on 16 vCPUs (AMD EPYC).", "BoltzTraP2, band interpolation and Boltzmann transport, 2 runs (8 atoms): 8 s (4 bands, 72 irreducible k-points) and 10 s (5 bands, 160 irreducible k-points) on 4 vCPUs (AMD EPYC).", "Together these used 5.3 vCPU-minutes."]}}